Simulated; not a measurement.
{"formula": "PtAuSbO6", "space_group": "C2/c", "property": "orbital make-up of the electronic states", "method": {"name": "r²SCAN, with Löwdin's projections of the states", "program": "our DFT code", "known_error": "In our tests on 61 crystals, our DFT code and VASP agreed within 0.05 eV on a centre and 1 point on a share nine times in ten, but another choice of orbitals often changes a share by 10 to 60% of itself, and typically moves a centre by 0.1 eV, or by 0.3 for an early metal's d and 0.7 for a metal's p."}, "notes": ["Our DFT code projects the states on free atoms' orbitals, made orthogonal by Löwdin's method, and our own script averages over energy, so counts and shares are approximate.", "A shell's centre is the mean energy of the middle 80% of its filled states, over all its element's atoms, and its marks are the means around their 10% and 90% points. Its count includes its share of the bonds, so a formally empty shell has one too.", "What a shell has below the lowest energy that is counted, as in the 2s bands of N, O and F, is left out, so its count can be short.", "Energies are from the valence-band top, and states are counted down to −12 eV, or −17 for Sb 5s. A shell may have gaps between its marks, so its centre is a mean and needn't be a level. Weight in a distant band can pull a mark far out, and the centre too.", "The shares of the highest filled and the lowest empty state are means over any states that are degenerate with them. Those within 0.3 eV can differ, since a flatter band nearby can outweigh that state.", "The rest of the states lies in shells that aren't named, such as most elements' outer s, or in no orbital, as between the atoms. Most metals' empty p shells aren't projected on, so their neighbours' counts and shares take in part of that weight.", "These states are calculated without spin–orbit coupling, which would split Au 5d, Pt 5d and Sb 5p."], "caution": "The crystal's structure or ground state is in some doubt; see the notes after the results.", "values": {"filled_shells": {"Pt 5d": {"electrons_per_atom": 7.5, "centre_eV": -3.96, "lower_mark_eV": -7.2, "upper_mark_eV": -0.6}, "Au 5d": {"electrons_per_atom": 8.9, "centre_eV": -3.88, "lower_mark_eV": -7.0, "upper_mark_eV": -1.6}, "Sb 5s": {"electrons_per_atom": 0.8, "centre_eV": -8.51, "lower_mark_eV": -9.6, "upper_mark_eV": -3.3}, "Sb 5p": {"electrons_per_atom": 1.0, "centre_eV": -5.59, "lower_mark_eV": -7.7, "upper_mark_eV": -2.0}, "O 2p": {"electrons_per_atom": 4.9, "centre_eV": -3.83, "lower_mark_eV": -7.4, "upper_mark_eV": -0.9}}, "shares_within_0.3_eV_of_the_valence_band_top_percent": {"O 2p": 67, "Pt 5d": 25, "Au 5d": 4, "the rest": 3}, "shares_within_0.3_eV_of_the_conduction_band_bottom_percent": {"O 2p": 38, "Au 5d": 36, "Pt 5d": 8, "Sb 5s": 3, "Sb 5p": 3, "the rest": 12}, "shares_of_the_highest_filled_state_percent": {"O 2p": 67, "Pt 5d": 27, "Au 5d": 3, "Sb 5p": 1, "the rest": 2}, "shares_of_the_lowest_empty_state_percent": {"Au 5d": 41, "O 2p": 33, "Pt 5d": 5, "Sb 5s": 4, "Sb 5p": 3, "the rest": 14}}, "structure": {"cell": {"a": 5.556, "b": 8.624, "c": 9.602, "beta": 103.13}, "sites": [["Pt", "4e", 0, 0.3293, 0.25], ["Au", "4a", 0, 0, 0], ["Sb", "4e", 0, 0.6671, 0.25], ["O", "8f", 0.0946, 0.4975, 0.1378], ["O", "8f", 0.1507, 0.1763, 0.6361], ["O", "8f", 0.1521, 0.179, 0.1274]], "relaxed_in": "r²SCAN", "starting_structure": "a calculated one from the Alexandria database"}, "ground_state": {"method": "r²SCAN", "program": "our DFT code", "energy_above_hull_meV_per_atom": 58, "magnetic_order": "none"}, "notes_on_the_results": {"notes": ["The remaining notes are on the crystal's structure and ground state.", "The crystal's relaxation began in space group P-31c with 18 atoms in the primitive cell, and didn't keep that symmetry.", "In r²SCAN, a gap as narrow as this crystal's is often half the real one, or less."]}, "run_times": {"this_property": ["Our DFT code, r²SCAN single point with density of states (18 atoms, 147 k-points, 864-point k-mesh for the density of states): 2.4 min on 4 vCPUs (Intel Xeon)."]}}